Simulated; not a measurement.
{"series": "Guests making the same hops into vacancies of amorphous Ru₄₆W₂₈N₂₆, in which only the guest changes", "guest": "Ag", "host": "amorphous Ru₄₆W₂₈N₂₆", "what": "One Ag atom on a site of Ru or W, hopping into a vacancy of that site's element beside it. A real glass needn't diffuse by vacancies, which can close up, above all when it's warm.", "method": "Plane-wave PAW DFT in our DFT code, in neutral cells at the host's own lattice, with a Gaussian smearing of 0.1 eV and no vibrational terms. r²SCAN relaxed the atoms to about 0.025 eV/Å, and ran climbing-image elastic bands to 0.06, at the one k-point (¼, ¼, ¼) and without the program's default test that a top has only one unstable direction. Its energies are single points with a search for lower electronic states, on a shifted 2×2×2 mesh, with a smooth cutoff centred on 510 eV, and are extrapolated to no smearing. PBEsol and RPBE have the same structures, scaled to the host's volume in that functional, with no relaxation or search of their own, so a very low barrier can come out negative. They start from r²SCAN's state, or for a foreign guest from V to Ni afresh, with a moment on it.", "search": "The learned potential PET-MAD-S 1.6 tried 24 random vacancies, each with up to three of its nearest like atoms. 22 stayed open at both ends of a hop with a barrier, and each took its easiest such hop. r²SCAN ran 12 of them for the host's own atom, and these are among those that it confirmed. So they aren't a fair sample of all its sites, and probably favour that atom over a guest. A guest starts from that atom's band. The potential also relaxed three bowed paths for it, and r²SCAN ran the lowest that went another way, if that was about as low. Other neighbours' hops, and the vacancy's way back round the guest, weren't tried.", "definitions": "The substitution energy is that of exchanging a host atom for the guest, with both elements as reservoirs. It and the binding count from any lower state to which the host relaxed once its atom was put back (host_settled_by_eV). A vacancy's formation energy is against its own element too. The binding is positive where the guest makes the vacancy cheaper to form. The barrier is the path's top over its start. The activation over the host's own atom is the guest's barrier, less that atom's on the same hop and less the binding. An element's reference is its crystal, relaxed in each functional: face-centred cubic Ag; hexagonal close-packed Ru; body-centred cubic W. A rate is (kT/h) exp(−barrier/kT), with that prefactor assumed, for a guest that is already at the start. It ignores the hop back, and so is no rate of diffusion. Neighbours lie within 0.45 Å of the sum of the two covalent radii. Charges and volumes are Bader's, and are null where the program warned of unstable basins at or beside the guest, and for Be, whose charges proved erratic. Moments are Hirshfeld's, and in a host that is otherwise no magnet a small one on the cell alone may be an artefact. atoms_near lists those within 3.6 Å of the guest, by their x, y and z from it in Å. band is at the one k-point, and gives each image's distance of the guest from its start in Å, and its energy in eV. Of the other bands, an unfinished one was usually stopped as too high, so its top is no saddle, and one to no well ends under 0.05 eV below its top. band's_warnings are the program's own codes. estimated_change_at_a_relaxed_volume_eV comes from the pressures and the bulk modulus, and isn't included in any value.", "lab_check": "This sort of host hasn't been checked. In metallic glasses, changes between guests in the main method's mean activation over the host's own atom missed those in measured activation energies of diffusion by 105% of their size.", "known_errors": "Sites differ, and one guest's barriers in one host scatter by a median 60% of their mean. A missed path leaves a barrier too high. Twice as many bowed paths from another seed moved 48 barriers by a mean of 0.000 eV (0.0% of their mean size). Going from the one k-point to the mesh moved 1309 barriers of voids and vacancies by a mean of 0.05 eV (5% of their mean size), and a 3×3×3 mesh then moved 16 voids' barriers by a mean of 0.02 eV (1% of their mean size). VASP's r²SCAN, on the same structures, differed from 23 barriers by a mean of 0.005 eV (0.5% of their mean size). The test of a top's order left 13 voids' barriers unchanged, 12 of them in metallic glasses. Three more, in trial cells of nitrides, gave no comparison, as the repeat found a lower start. No larger cell was tried.", "the_host": {"cells": "3 periodic cells with no surface, chosen from four or five for a low energy and no strong Bragg peak, though so small a cell can be partly ordered or demixed. Learned potentials quenched them from the melt (NEP89, under 1 GPa, at about 9 and 30 K/ps; PET-MAD-S 1.6 at about 200 K/ps), with springs to keep hot anions from pairing. The learned PET-MAD-S 1.6 annealed each briefly and kept whichever of 400 or more local disturbances, swaps of unlike atoms among them, lowered it, and r²SCAN relaxed it to about zero stress. Such a glass can still settle further, and a deposited film can be more porous, less pure or crystalline.", "atoms_in_a_cell": {"N": 28, "Ru": 50, "W": 30}, "in_r²SCAN_without_spin": {"density_g_cm3": 13.04, "one_cell's_rough_bulk_modulus_GPa": 260, "states_at_the_Fermi_level_per_eV_and_atom": 0.58, "mean_Bader_charges_e": {"N": -1.32, "Ru": -0.07, "W": 1.34}}}, "over_the_hops": {"on_Ru_sites": {"substitution_energy_eV": {"count": 2, "mean": {"r²SCAN": 1.12, "PBEsol": 1.07, "RPBE": 1.11}, "r²SCAN's_range": [0.38, 1.85], "r²SCAN's_standard_error": 0.74, "methods'_agreement_beyond_0.05_eV": {"on_each_member's_sign": {"agree": 2, "disagree": 0}, "on_each_pair's_order": {"agree": 1, "disagree": 0}}}, "binding_to_the_vacancy_eV": {"count": 1, "mean": {"r²SCAN": 0.71, "PBEsol": 0.79, "RPBE": 0.65}, "methods'_agreement_beyond_0.05_eV": {"on_each_member's_sign": {"agree": 1, "disagree": 0}}}, "barrier_eV": {"count": 1, "mean": {"r²SCAN": 0.11, "PBEsol": 0.08, "RPBE": 0.04}, "methods'_agreement_beyond_0.05_eV": {"on_each_member's_sign": {"agree": 0, "disagree": 0, "too_close_to_tell": 1}}}, "activation_over_the_host's_own_atom_eV": null}, "on_W_sites": {"substitution_energy_eV": {"count": 2, "mean": {"r²SCAN": 2.09, "PBEsol": 2.23, "RPBE": 2.02}, "r²SCAN's_range": [1.96, 2.22], "r²SCAN's_standard_error": 0.13, "methods'_agreement_beyond_0.05_eV": {"on_each_member's_sign": {"agree": 2, "disagree": 0}, "on_each_pair's_order": {"agree": 1, "disagree": 0}}}, "binding_to_the_vacancy_eV": {"count": 2, "mean": {"r²SCAN": -0.26, "PBEsol": -0.17, "RPBE": -0.22}, "r²SCAN's_range": [-0.75, 0.23], "r²SCAN's_standard_error": 0.49, "methods'_agreement_beyond_0.05_eV": {"on_each_member's_sign": {"agree": 2, "disagree": 0}, "on_each_pair's_order": {"agree": 1, "disagree": 0}}}, "barrier_eV": {"count": 2, "mean": {"r²SCAN": 0.93, "PBEsol": 1.06, "RPBE": 0.96}, "r²SCAN's_range": [0.76, 1.1], "r²SCAN's_standard_error": 0.17, "methods'_agreement_beyond_0.05_eV": {"on_each_member's_sign": {"agree": 2, "disagree": 0}, "on_each_pair's_order": {"agree": 1, "disagree": 0}}}, "activation_over_the_host's_own_atom_eV": {"count": 2, "mean": {"r²SCAN": -0.12, "PBEsol": -0.06, "RPBE": -0.12}, "r²SCAN's_range": [-0.64, 0.4], "r²SCAN's_standard_error": 0.52, "methods'_agreement_beyond_0.05_eV": {"on_each_member's_sign": {"agree": 2, "disagree": 0}, "on_each_pair's_order": {"agree": 1, "disagree": 0}}}}}, "hops": [{"hop": 1, "cell": 1, "between_sites_of": "W", "doubts": ["Some of these results are doubtful; see the notes after them."], "barrier_eV": {"r²SCAN": 0.76, "PBEsol": 0.9, "RPBE": 0.81}, "end_over_start_eV": {"r²SCAN": 0.73, "PBEsol": 0.86, "RPBE": 0.86}, "substitution_energy_eV": {"r²SCAN": 1.96, "PBEsol": 2.13, "RPBE": 1.93}, "binding_to_the_vacancy_eV": {"r²SCAN": 0.23, "PBEsol": 0.53, "RPBE": 0.24}, "activation_over_the_host's_own_atom_eV": {"r²SCAN": -0.64, "PBEsol": -0.65, "RPBE": -0.66}, "barrier_of_the_host's_own_atom_eV": {"r²SCAN": 1.16, "PBEsol": 1.02, "RPBE": 1.23}, "vacancy's_formation_energy_with_no_guest_eV": {"PBEsol": 1.94, "RPBE": 1.07}, "log10_of_the_hop's_rate_per_s": {"100 °C": {"r²SCAN": 2.7, "PBEsol": 0.7, "RPBE": 2.0, "spread": 2.0}, "400 °C": {"r²SCAN": 7.5, "PBEsol": 6.4, "RPBE": 7.1, "spread": 1.1}}, "in_r²SCAN": {"with_no_vacancy": {"distance_from_the_site_Å": 0.7, "neighbours": {"N": {"count": 2, "shortest_Å": 2.35, "mean_Å": 2.41}, "Ru": {"count": 9, "shortest_Å": 2.68, "mean_Å": 2.96}, "W": {"count": 2, "shortest_Å": 2.66, "mean_Å": 3.05}}, "charge_e": 0.11, "volume_Å³": 16.1, "moment_μB": 0.0}, "at_the_start": {"neighbours": {"N": {"count": 2, "shortest_Å": 2.24, "mean_Å": 2.32}, "Ru": {"count": 7, "shortest_Å": 2.71, "mean_Å": 2.95}, "W": {"count": 2, "shortest_Å": 2.71, "mean_Å": 2.94}}, "charge_e": 0.16, "volume_Å³": 17.5, "moment_μB": 0.0, "atoms_near": "N 1.89 -1.05 -0.58; N 0.35 2.37 0.21; W -1.39 2.06 1.08; Ru 0.75 -2.39 -1.05; Ru -1.76 -2.14 -0.26; Ru -2.81 0.13 -0.60; Ru -0.19 -2.13 2.03; Ru 2.35 -1.52 1.18; Ru -1.41 1.72 -2.20; Ru -2.16 -0.60 2.19; W -1.05 -0.98 -2.82; W 0.95 3.13 -1.45"}, "at_the_top": {"neighbours": {"N": {"count": 2, "shortest_Å": 2.05, "mean_Å": 2.09}, "Ru": {"count": 2, "shortest_Å": 3.04, "mean_Å": 3.07}, "W": {"count": 4, "shortest_Å": 2.79, "mean_Å": 3.03}}, "charge_e": 0.47, "volume_Å³": 17.6, "moment_μB": 0.0}, "moving_most_across_the_top": "N, 2.7 Å from the guest", "at_the_end": {"neighbours": {"N": {"count": 2, "shortest_Å": 2.03, "mean_Å": 2.07}, "Ru": {"count": 2, "shortest_Å": 3.15, "mean_Å": 3.2}, "W": {"count": 4, "shortest_Å": 2.82, "mean_Å": 3.05}}, "charge_e": 0.51, "volume_Å³": 17.9, "moment_μB": 0.0}, "jump_Å": 2.37, "neighbours_left_behind": 7, "other_atoms_that_moved_over_1_Å": [], "band": [[0.0, 0.0], [0.2, 0.09], [0.3, 0.11], [0.9, 0.28], [1.3, 0.41], [1.8, 0.5], [2.1, 0.59], [2.2, 0.71], [2.3, 0.8], [2.4, 0.76]], "moved_with_spin": false, "rise_in_the_cell's_pressure_from_start_to_top_GPa": 0.44, "estimated_change_at_a_relaxed_volume_eV": {"barrier": 0.0}}, "notes_on_the_results": {"doubts": ["The end lies under 0.05 eV below the top, on the band or in the single points, so the guest may fall straight back."]}}, {"hop": 2, "cell": 1, "between_sites_of": "W", "barrier_eV": {"r²SCAN": 1.1, "PBEsol": 1.21, "RPBE": 1.11}, "end_over_start_eV": {"r²SCAN": 0.08, "PBEsol": 0.18, "RPBE": 0.21}, "substitution_energy_eV": {"r²SCAN": 2.22, "PBEsol": 2.34, "RPBE": 2.12}, "binding_to_the_vacancy_eV": {"r²SCAN": -0.75, "PBEsol": -0.87, "RPBE": -0.69}, "activation_over_the_host's_own_atom_eV": {"r²SCAN": 0.4, "PBEsol": 0.53, "RPBE": 0.41}, "barrier_of_the_host's_own_atom_eV": {"r²SCAN": 1.44, "RPBE": 1.39}, "log10_of_the_hop's_rate_per_s": {"100 °C": {"r²SCAN": -1.9, "PBEsol": -3.5, "RPBE": -2.1, "spread": 1.6}, "400 °C": {"r²SCAN": 4.9, "PBEsol": 4.1, "RPBE": 4.8, "spread": 0.8}}, "in_r²SCAN": {"with_no_vacancy": {"distance_from_the_site_Å": 0.2, "neighbours": {"N": {"count": 2, "shortest_Å": 2.31, "mean_Å": 2.44}, "Ru": {"count": 8, "shortest_Å": 2.61, "mean_Å": 2.88}, "W": {"count": 4, "shortest_Å": 2.96, "mean_Å": 3.04}}, "charge_e": 0.14, "volume_Å³": 14.5, "moment_μB": 0.0}, "at_the_start": {"neighbours": {"N": {"count": 2, "shortest_Å": 2.21, "mean_Å": 2.3}, "Ru": {"count": 8, "shortest_Å": 2.72, "mean_Å": 2.9}, "W": {"count": 3, "shortest_Å": 2.97, "mean_Å": 3.08}}, "charge_e": 0.27, "volume_Å³": 14.6, "moment_μB": 0.0, "atoms_near": "N 1.49 -1.40 -0.85; N -1.10 0.30 -2.10; Ru -1.10 0.52 2.43; N 1.60 1.81 -1.32; Ru 0.08 2.76 -0.31; Ru -1.67 -1.77 1.33; Ru 2.34 1.50 0.41; Ru -2.18 -1.33 -1.23; Ru 1.50 -0.03 2.53; W 2.42 -1.57 0.72; W -2.04 1.80 -1.29; Ru 0.43 -3.09 -0.51; Ru -3.10 0.33 0.67; W 0.69 2.33 2.16; N -0.82 -2.58 -2.04"}, "at_the_top": {"neighbours": {"N": {"count": 3, "shortest_Å": 2.02, "mean_Å": 2.09}, "Ru": {"count": 3, "shortest_Å": 2.72, "mean_Å": 2.89}, "W": {"count": 3, "shortest_Å": 3.17, "mean_Å": 3.27}}, "charge_e": 0.6, "volume_Å³": 16.3, "moment_μB": 0.0}, "moving_most_across_the_top": "the guest", "at_the_end": {"neighbours": {"N": {"count": 4, "shortest_Å": 2.12, "mean_Å": 2.2}, "Ru": {"count": 4, "shortest_Å": 2.77, "mean_Å": 3.01}, "W": {"count": 2, "shortest_Å": 2.95, "mean_Å": 3.2}}, "charge_e": 0.64, "volume_Å³": 14.8, "moment_μB": 0.0}, "jump_Å": 2.56, "neighbours_left_behind": 11, "other_atoms_that_moved_over_1_Å": [], "band": [[0.0, 0.0], [0.1, 0.03], [0.4, 0.26], [0.7, 0.56], [1.0, 0.92], [1.3, 1.02], [1.6, 0.89], [1.9, 0.68], [2.2, 0.33], [2.4, 0.07], [2.6, 0.0]], "moved_with_spin": false, "rise_in_the_cell's_pressure_from_start_to_top_GPa": 0.97, "estimated_change_at_a_relaxed_volume_eV": {"barrier": -0.03}}}, {"hop": 3, "cell": 2, "between_sites_of": "Ru", "no_barrier": "From both sites the guest relaxed to within 1 Å of one place, so it makes no hop between them.", "substitution_energy_eV": {"r²SCAN": 1.85, "PBEsol": 1.82, "RPBE": 1.81}, "binding_to_the_vacancy_eV": {"r²SCAN": 0.71, "PBEsol": 0.79, "RPBE": 0.65}, "barrier_of_the_host's_own_atom_eV": {"r²SCAN": 1.18, "PBEsol": 1.12, "RPBE": 1.26}, "vacancy's_formation_energy_with_no_guest_eV": {"r²SCAN": 0.17, "PBEsol": 0.48, "RPBE": 0.08}, "in_r²SCAN": {"with_no_vacancy": {"distance_from_the_site_Å": 0.1, "neighbours": {"N": {"count": 1, "shortest_Å": 2.24, "mean_Å": 2.24}, "Ru": {"count": 7, "shortest_Å": 2.59, "mean_Å": 2.73}, "W": {"count": 3, "shortest_Å": 2.7, "mean_Å": 2.82}}, "charge_e": -0.09, "volume_Å³": 14.4, "moment_μB": 0.0}, "at_the_start": {"neighbours": {"N": {"count": 1, "shortest_Å": 2.18, "mean_Å": 2.18}, "Ru": {"count": 8, "shortest_Å": 2.6, "mean_Å": 2.99}, "W": {"count": 5, "shortest_Å": 2.78, "mean_Å": 3.15}}, "charge_e": 0.05, "volume_Å³": 16.5, "moment_μB": 0.0}}}, {"hop": 4, "cell": 3, "between_sites_of": "Ru", "no_binding": "Beside the vacancy the guest led to an arrangement that is lower for the host's own atom too, and that gain would count as binding.", "barrier_eV": {"r²SCAN": 0.11, "PBEsol": 0.08, "RPBE": 0.04}, "end_over_start_eV": {"r²SCAN": -0.62, "PBEsol": -0.63, "RPBE": -0.66}, "substitution_energy_eV": {"r²SCAN": 0.38, "PBEsol": 0.32, "RPBE": 0.41}, "barrier_of_the_host's_own_atom_eV": {"r²SCAN": 0.61, "PBEsol": 0.64, "RPBE": 0.46}, "log10_of_the_hop's_rate_per_s": {"100 °C": {"r²SCAN": 11.4, "PBEsol": 11.8, "RPBE": 12.4, "spread": 1.0}, "400 °C": {"r²SCAN": 12.3, "PBEsol": 12.6, "RPBE": 12.9, "spread": 0.6}}, "host_settled_by_eV": {"r²SCAN": 0.26}, "in_r²SCAN": {"with_no_vacancy": {"distance_from_the_site_Å": 0.2, "neighbours": {"Ru": {"count": 5, "shortest_Å": 2.63, "mean_Å": 2.76}, "W": {"count": 5, "shortest_Å": 2.81, "mean_Å": 3.0}}, "charge_e": -0.14, "volume_Å³": 16.5, "moment_μB": 0.0}, "at_the_start": {"neighbours": {"N": {"count": 2, "shortest_Å": 2.46, "mean_Å": 2.5}, "Ru": {"count": 4, "shortest_Å": 2.66, "mean_Å": 2.8}, "W": {"count": 5, "shortest_Å": 2.75, "mean_Å": 2.98}}, "charge_e": 0.0, "volume_Å³": 16.4, "moment_μB": 0.0, "atoms_near": "N -2.23 -1.00 0.19; N -0.78 -0.47 -2.38; Ru -0.68 2.53 -0.43; Ru 2.34 -0.26 -1.37; W 2.27 -0.19 1.54; Ru 1.85 2.02 0.33; W -1.18 -1.82 1.78; W -2.51 0.19 -1.45; W 1.21 -2.61 0.47; N 0.78 -1.62 2.31; Ru 0.64 -2.02 -2.20; N 2.91 -1.65 0.17; N -0.77 -3.37 0.49; W 1.60 2.24 -2.17; Ru -2.99 -0.03 1.87"}, "at_the_top": {"neighbours": {"N": {"count": 1, "shortest_Å": 2.5, "mean_Å": 2.5}, "Ru": {"count": 4, "shortest_Å": 2.57, "mean_Å": 2.85}, "W": {"count": 5, "shortest_Å": 2.7, "mean_Å": 3.01}}, "charge_e": -0.02, "volume_Å³": 16.7, "moment_μB": 0.0, "atoms_near": "N -2.10 -1.33 -0.29; Ru -0.52 2.34 -0.93; Ru 2.01 1.80 -0.12; W -1.03 -2.13 1.31; W 2.44 -0.44 1.14; N 0.94 -1.88 1.88; Ru 2.38 -0.44 -1.73; W -2.30 -0.10 -1.89; N -0.60 -0.72 -2.83; W 1.35 -2.82 -0.02; Ru -2.80 -0.29 1.38; Ru 0.34 3.12 1.37; Ru 0.73 -0.58 3.36; W -2.39 2.27 1.22; Ru 0.79 -2.27 -2.64"}, "moving_most_across_the_top": "the guest", "at_the_end": {"neighbours": {"Ru": {"count": 6, "shortest_Å": 2.7, "mean_Å": 2.77}, "W": {"count": 5, "shortest_Å": 2.8, "mean_Å": 2.96}}, "charge_e": -0.21, "volume_Å³": 16.6, "moment_μB": 0.0}, "jump_Å": 1.91, "neighbours_left_behind": 7, "other_atoms_that_moved_over_1_Å": [], "band": [[0.0, 0.0], [0.4, 0.05], [0.5, 0.06], [0.8, 0.0], [1.3, -0.31], [1.7, -0.6], [1.9, -0.67]], "moved_with_spin": false, "rise_in_the_cell's_pressure_from_start_to_top_GPa": -0.03, "estimated_change_at_a_relaxed_volume_eV": {"barrier": 0.0}}}], "run_times": ["r²SCAN relaxations and elastic bands in our DFT code, for a hop into a vacancy, 3 runs (107 atoms): 35 to 79 s each on one H200.", "searches for lower electronic states, and single points in r²SCAN, PBEsol and RPBE, in our DFT code, 6 runs (107 to 108 atoms): 39 to 167 s each on one H200.", "a search for paths on the learned potential PET-MAD-S 1.6, 4 runs (107 atoms): 52 to 775 s each on 4 vCPUs (AMD EPYC).", "r²SCAN relaxations and elastic bands in our DFT code, for a hop into a vacancy, 5 runs (107 atoms): 19 to 51 s each on one H100.", "searches for lower electronic states, and single points in r²SCAN, PBEsol and RPBE, in our DFT code, 10 runs (107 to 108 atoms): 37 to 130 s each on one H100.", "r²SCAN relaxations in our DFT code, of a guest on the host's site, 4 runs (108 atoms): 214 to 869 s each on 8 vCPUs (AMD EPYC, Intel Xeon).", "r²SCAN relaxation of an element's crystal in our DFT code, 3 runs (1 to 2 atoms): 8 to 12 s each on 8 vCPUs (AMD EPYC).", "PBEsol relaxation of an element's crystal in our DFT code, 3 runs (1 to 2 atoms): 6 to 9 s each on 8 vCPUs (AMD EPYC).", "RPBE relaxation of an element's crystal in our DFT code, 3 runs (1 to 2 atoms): 7 to 8 s each on 8 vCPUs (AMD EPYC)."]}